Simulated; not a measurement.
{"formula": "MnRhO4", "space_group": "I4_1md", "property": "magnetic moments under pressure", "method": {"name": "r²SCAN+U (U = 1.7 eV on Mn), from cells of slightly less and more volume with the shape and atoms relaxed, at 0 K", "program": "dft", "known_error": "In our tests of r²SCAN on three strongly magnetic metals, the net moment's fall with pressure was within 12% of the measured one in two of them, but three times too small in YFe₂, and in 29 crystals whose d ln m/d ln V was 1 or more, another meta-GGA found no magnetic order in half, and typically differed by a factor of two in the rest."}, "notes": ["The remaining notes are on the crystal's structure and ground state.", "r²SCAN+U can choose the wrong magnetic order, or give one to a crystal that really has none."], "caution": "The crystal's structure or ground state is in some doubt; see the notes after the results.", "values": {"log_moment_slope_with_log_volume": 0.99, "hydrostatic_bulk_modulus_GPa": 243}, "structure": {"cell": {"a": 6.297, "c": 5.968}, "sites": [["Mn", "4a", 0, 0, 0], ["Rh", "4a", 0, 0, 0.5006], ["O", "8b", 0, 0.196, 0.2401], ["O", "8b", 0, 0.1943, 0.7579]], "relaxed_in": "r²SCAN+U (U = 1.7 eV on Mn)", "starting_structure": "a calculated one from the Alexandria database"}, "ground_state": {"method": "r²SCAN+U", "program": "dft", "energy_above_hull_meV_per_atom": 22, "magnetic_order": "ferrimagnetic"}, "notes_on_the_results": {"notes": ["With 2% less and more volume (steps of 0.02 in ln V), and the shape and atoms relaxed, in the same magnetic order, the pressure changes by +5.17 and −4.57 GPa, which is a bulk modulus of 243 GPa. Each 1% of volume changes a by 0.39% and c by 0.23%.", "The integral of the spin density's size, which is 0.69 μB per atom, changes by −1.75% when squeezed and by +2.22% when stretched, so d ln m/d ln V is 0.99. The net moment doesn't change.", "The remaining notes are on the crystal's structure and ground state.", "The crystal comes out as a metal with its U, which suits insulators: a U favours moments, and an order of charges or orbitals that would open a gap can be missed.", "The ground state leaves out spin–orbit coupling, which is strong on Rh, and can change or remove the moments, and with them the order and any gap."]}, "run_times": {"this_property": ["r²SCAN+U relaxation in a fixed cell, 5 runs (12 atoms, 9×9×9 k-mesh, spin-polarised): from 22 s (2 steps) to 38 s (4 steps) on 16 vCPUs (AMD EPYC), summing to 2.4 min."]}}